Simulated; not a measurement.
{"material": "amorphous In₅₆Zn₂₈Al₁₆ oxide", "nominal_atomic_percent": {"Al": 6.78, "In": 23.73, "O": 57.63, "Zn": 11.86}, "how_its_cells_were_made": "The learned potential PET-MAD-S 1.6 cooled 6 melts of about 98 atoms (starting temperature 3200 to 3500 K) at 71 to 220 K/ps, with its pressure corrected to DFT's, to 45% of their starting temperature, and then to 300 K in a few ps. VASP, in r²SCAN+rVV10 without spin, then relaxed each glass's atoms and volume at 0 K. Springs kept the hot anions from pairing. So fast a quench leaves more disorder than a real glass has, and the composition may really crystallise or unmix.", "cell": "Number 2 of 6. One cell's values scatter about the glass's.", "atoms_in_the_cell": {"Al": 6, "In": 24, "O": 57, "Zn": 12}, "structure": {"method": "A learned potential's quench, last relaxed in r²SCAN+rVV10 by our DFT code.", "cubic_cell_side_angstrom": 10.708, "positions_angstrom": {"Al": [[5.05, 1.49, 4.91], [6.58, 0.71, 2.39], [7.32, 3.51, 4.02], [4.63, 9.67, 0.08], [7.19, 3.19, 0.71], [8.88, 9.21, 6.33]], "In": [[7.39, 0.14, 9.87], [9.61, 0.95, 4.14], [4.43, 4.82, 9.35], [6.34, 6.25, 1.69], [3.57, 7.28, 6.14], [3.98, 9.23, 3.1], [6.12, 6.23, 4.98], [9.39, 5.95, 0.32], [2.13, 1.74, 8.57], [3.63, 6.98, 0.74], [10.27, 0.96, 0.32], [1.84, 3.99, 0.66], [10.66, 3.52, 6.04], [3.49, 3.98, 6.33], [3.97, 4.24, 3.19], [9.86, 8.61, 9.47], [1.44, 9.16, 1.09], [4.3, 1.79, 0.29], [9.12, 6.43, 4.05], [2.17, 9.23, 8.63], [8.26, 5.78, 7.36], [2.01, 1.23, 2.81], [1.24, 5.66, 8.68], [10.7, 3.8, 3.01]], "O": [[0.2, 10.62, 2.22], [5.42, 6.45, 10.15], [9.11, 7.48, 6.09], [4.48, 0.81, 6.39], [4.98, 3.76, 7.68], [6.73, 1.04, 8.15], [8.06, 3.97, 8.33], [1.69, 7.53, 5.22], [6.36, 6.71, 7.06], [7.39, 9.96, 5.82], [0.14, 5.18, 4.73], [10.34, 8.02, 3.35], [1.56, 0.15, 7.36], [10.51, 7.75, 0.56], [5.77, 3.14, 10.34], [3.81, 2.71, 4.61], [9.11, 9.85, 7.98], [8.44, 6.99, 9.28], [1.89, 4.84, 2.62], [4.48, 5.34, 1.57], [4.98, 8.14, 4.64], [3.05, 5.78, 7.58], [4.05, 5.52, 5.0], [6.61, 2.29, 5.1], [5.86, 0.31, 0.77], [0.03, 1.8, 9.07], [7.94, 4.99, 5.22], [3.2, 10.53, 1.48], [6.72, 2.45, 2.27], [5.89, 9.34, 9.42], [0.72, 2.15, 4.25], [5.35, 0.25, 3.61], [3.17, 8.63, 10.33], [10.37, 5.22, 7.35], [3.32, 2.63, 1.89], [7.62, 4.9, 0.76], [0.78, 10.1, 10.04], [0.6, 2.46, 1.4], [3.82, 0.37, 9.47], [2.58, 5.64, 10.28], [6.15, 4.73, 3.44], [8.01, 10.51, 2.98], [9.41, 1.85, 6.27], [5.14, 8.43, 1.44], [7.28, 7.35, 3.33], [2.45, 7.82, 2.35], [8.92, 2.87, 3.62], [2.99, 3.08, 9.84], [3.67, 9.04, 7.21], [2.41, 10.27, 4.17], [10.15, 10.07, 5.41], [8.4, 2.08, 10.67], [9.74, 5.48, 2.29], [8.87, 9.96, 0.24], [0.05, 4.61, 10.15], [1.73, 3.21, 7.1], [0.74, 7.71, 8.24]], "Zn": [[6.4, 7.52, 8.89], [0.29, 6.85, 6.33], [6.5, 2.93, 8.4], [2.9, 10.52, 5.99], [7.55, 1.16, 6.4], [5.09, 10.47, 7.9], [1.31, 6.56, 3.4], [10.35, 0.59, 7.44], [0.81, 9.13, 4.43], [6.74, 9.17, 4.22], [9.54, 3.29, 9.24], [9.34, 9.17, 2.09]]}}, "density": {"method": "The volume that VASP's r²SCAN+rVV10 gave after the learned potential's quench.", "known_error": "It was 4% from the measured density (root mean square) in 45 oxide glasses and dense films.", "g_per_cm3": 6.24}, "thermal_conductivity": {"method": "Calculated by the harmonic theory of Allen and Feldman, in r²SCAN+rVV10 without spin, by our plane-wave PAW DFT code. That relaxed the cell's atoms again at its volume, to 0.003 eV/Å, and found its force constants by perturbation theory, at 500 eV and Γ. They were interpolated to 4×4×4 wavevectors, with the long-ranged forces of the Born charges. A mode's diffusivity sums its couplings to the others by the heat flux, and we gave that sum's delta function a Gaussian's standard deviation of 1.1 meV, which is four spacings of the lower half of the modes. The modes have Bose–Einstein statistics, and the structure is frozen at every temperature. Anharmonicity, the long free paths of sound waves, any electrons' heat and a film's interfaces are left out.", "known_error": "It usually reads low, and it failed its check on films. For about 55 bulk oxide glasses at room temperature, it gave a median 0.8 of the measured value, and 0.65 to 1.1 for eight in ten. About a quarter of those were measured as diffusivities, which we multiplied by our own heat capacities. For 19 oxide and nitride films the median was 0.8 too, but that range was 0.5 to 1.6, and it predicted the changes between one laboratory's films no better than assuming none. In–Zn and In–Ga–Zn oxides read 0.45 to 0.75, and no oxide of Hf or Zr could be checked. Other temperatures are nearly unchecked, and the cold values can be much lower still, as Si₃N₄'s was at 100 K.", "at_300_k_w_per_m_k": 0.82, "along_x_y_and_z_at_300_k_w_per_m_k": [0.765, 0.845, 0.85], "by_temperature_w_per_m_k": {"100 K": 0.46, "150 K": 0.608, "200 K": 0.707, "250 K": 0.774, "300 K": 0.82, "400 K": 0.874, "500 K": 0.903, "600 K": 0.92}}, "dielectric_response": {"method": "Perturbation theory in r²SCAN+rVV10 by our DFT code, on a shifted 2×2×2 mesh, with the ions' part from the harmonic modes at Γ. One soft mode can dominate that part in a cell.", "known_error": "These weren't themselves checked against measurements. In 356 oxide cells both constants were a median 2% above those of a method in VASP, whose static constant erred by about 25% against measured oxides. That one was 1.6 to 1.8 times too high for five of nine films with much La or Zr, and only 0.4 to 0.6 of the four highest measured constants, those of Nb₂O₅, SrTa₂O₆, LaLuO₃ and a bismuth borate.", "electronic_dielectric_constant": 4.22, "static_dielectric_constant": 18.8, "mean_born_charges_e": {"Al": 2.85, "In": 3.21, "O": -2.11, "Zn": 2.18}}, "notes_on_the_results": {"remarks": ["1 of the 6 melts showed Bragg peaks at first, and ended amorphous only when cooled again, faster."]}, "run_times": ["r²SCAN+rVV10 relaxation, perturbation theory with a field and Allen–Feldman sums in our DFT code (99 atoms): 560 s on 16 vCPUs (AMD EPYC)."]}